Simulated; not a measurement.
{"formula": "Bi2PdZrO6", "space_group": "C2", "property": "point defect", "of": {"defect": "Sn on Bi's site"}, "method": {"name": "r²SCAN supercell at one k-point, searched from several starting structures in PBEsol, relaxed in VASP, given its energies by single points in our DFT code, corrected for its size, and set against HSE06's band edges", "program": "VASP 6.6.1 for the supercells' structures, with our DFT code for their energies, our DFT code for the band edges and the permittivity, and pydefect 0.10.1 for the correction", "known_error": "Twenty donors' levels were 0.15 eV from measured ones on average, but the seven deeper than 0.1 eV were 0.4 off and the worst 1.4; formation energies were 0.5 eV off for Schottky and Frenkel pairs, nearly all in halides, and a like calculation of neutral oxygen vacancies was 0.8 eV off. All those tests but the oxygen vacancies' had VASP's energies for the supercells, and not our DFT code's. The cells weren't relaxed again in our DFT code, which would usually change the energies only slightly."}, "notes": ["Charges from +1 to −1 were calculated, in a supercell of 60 atoms whose images lie 10.0 Å apart. There, at one mean-value k-point, away from Γ, VASP relaxed nine defect structures with PBEsol, and then, with r²SCAN, the best at each charge that the defect held. A relaxation stops, often at its first step in the second functional, once it is predicted to gain under 4 meV more in the first or 8 meV in the second, and that gain is counted. One that runs out of steps may have up to 50 meV left. The size correction (after Kumagai and Oba) uses a static permittivity of 28 to 106 by axis.", "Only the nearest neighbours are listed, so longer bonds may be left out. In such a compound of Bi and Pd, HSE06's gap may be too wide as well as too narrow, and the levels' depths err with it. The edges' error also passes into the formation energies of charged states, and of those with a shallow or localised carrier.", "The remaining notes are on the crystal's structure and ground state.", "In our tests on compounds of Rh, Ir, Pd, Pt or Au with oxygen or a halogen, the gap in r²SCAN was typically 30 to 50% narrower than HSE06's, which may itself be too wide."], "caution": "Some of these results are doubtful; see the notes after them.", "structure": {"cell": {"a": 10.788, "b": 5.558, "c": 5.013, "beta": 109.64}, "sites": [["Bi", "4c", 0.2418, 0, 0.7317], ["Pd", "2a", 0, 0.9525, 0], ["Zr", "2b", 0, 0.4407, 0.5], ["O", "4c", 0.0864, 0.6979, 0.3004], ["O", "4c", 0.0894, 0.1953, 0.3003], ["O", "4c", 0.181, 0.3901, 0.813]], "relaxed_in": "r²SCAN", "starting_structure": "a calculated one from the Alexandria database"}, "values": {"host_band_gap_eV": 2.62, "stable_charges": [1], "further_charges_may_be_stable": true, "transition_levels": [], "formation_energy_with_fermi_level_at_valence_band_top_eV": {"+1": 0.43}, "formation_energy_with_fermi_level_in_mid_gap_eV": 1.74, "growth_for_these_energies": {"favours_the_defect": "most", "chemical_potentials_from_elements_at_0_K_eV": {"Sn": -3.38, "Bi": -1.5}, "in_equilibrium_with": ["the phases into which the crystal would decompose, in its place", "elemental Pd", "solid Bi₂PdO₄ from the Materials Project", "solid PdO from the Materials Project", "solid Bi₂Sn₂O₇ from OQMD"]}}, "ground_state": {"method": "r²SCAN", "program": "our DFT code", "energy_above_hull_meV_per_atom": 109, "magnetic_order": "none"}, "notes_on_the_results": {"notes": ["Aligned by the mean electrostatic potential, HSE06's valence-band top lies 0.71 eV below r²SCAN's, and its conduction-band bottom 0.50 eV above r²SCAN's, whose gap is 1.41 eV with the supercell's settings. These values leave out spin–orbit coupling, which narrows the ground state's gap by 0.09 eV. Unless it is said below, a deep level stays put while those edges move, so its depth changes by that edge's shift.", "The formation energies and levels are from single points in our DFT code with r²SCAN, at the same k-point, on the structures that VASP relaxed: the perfect cell's and the defect's at charges of +1, 0 and −1. The elements' energies are our DFT code's too, as the chemical potentials are. The structures, the spins, the orbitals that decide which states count and the relaxation that follows a capture are VASP's. So are r²SCAN's own gap and band edges above.", "At a charge of −1, it has 4 O at 2.20 to 2.60 Å, where Bi had 5 O at 2.21 to 2.53 Å (of which 1 O is now 2.80 Å away). At a charge of +1, it has 6 O at 2.04 to 2.36 Å, where Bi had 5 O at 2.21 to 2.53 Å.", "These energies put the crystal 109 meV per atom above its competing phases of other formulas, so it is taken as level with them, which narrows the chemical potentials' range or fixes them.", "The following capture's numbers are only for information, and aren't settled, since the energy of one of its two charges isn't. At a charge of −1 the defect can capture a hole from the valence-band top, which frees 1.41 eV. The atoms then move, by 3.5 amu^½ Å in mass-weighted distance, and give 0.65 eV to phonons, so the emission peaks at 0.76 eV. Of that relaxation, 0.22 eV is the correction for the cell's size, mostly for the ions' polarisation beyond it. The motion and its forces are only those within the cell. By the forces that set off that motion, the phonons' mean energy is 40 meV, and so the Huang–Rhys factor is 16. That makes the band 0.38 eV wide at half its height in the cold, and 0.47 eV at 300 K. The two states' parabolas cross 0.22 eV up, which is the classical barrier to capture without light. Any error in HSE06's gap passes into these energies. This capture is at the level (0/−1), 1.41 eV above the valence-band top and 1.20 eV below the conduction-band bottom. That isn't among the levels above, since the state at a charge of 0 misses being stable by 0.18 eV where it comes nearest. In that state, with one unpaired electron and 48% of the atoms' spin on one Sn and one O, it has 5 O at 2.11 to 2.71 Å, where Bi had 5 O at 2.21 to 2.53 Å.", "At a charge of −1, but for the move of the conduction-band bottom to HSE06's, electrons are bound hardly more deeply than in the perfect crystal, if at all, and may lie on the host. So that charge isn't counted. Whether a charge more negative than +1 is stable isn't known, since that turns on an energy that this method can't give.", "These numbers aren't settled, and are only for information. With the Fermi level at the valence-band top, the formation energy came out at 2.21 eV at a charge of 0 and 3.62 eV at −1. Counted from the valence-band top, the runs put the level (+1/−1) at 1.59 eV.", "O₂ is taken as no richer than at 1000 K and 1 bar, and all else is at 0 K. No growth is in equilibrium with so unstable a crystal. Its own atoms' chemical potentials are on average 0.11 eV higher than those that are used, and one element's may be many times that, which would shift the formation energies, but not the levels."]}, "run_times": {"this_property": ["Our DFT code, r²SCAN single point (10 atoms, 72 k-points): 8 s on 4 vCPUs (Intel Xeon).", "Our DFT code, HSE06 single point with band energies (10 atoms, 135 k-points, bands at 6 k-points): 1.9 min on 16 vCPUs (AMD EPYC).", "Our DFT code, r²SCAN single point with band energies (10 atoms, 135 k-points, bands at 4 k-points): 17 s on 4 vCPUs (Intel Xeon).", "Our DFT code, r²SCAN DFPT Γ-point phonons, permittivity and Born charges with their ground state (10 atoms, 120 k-points, further k-points of its own for the field's response): 79 s on 16 vCPUs (AMD EPYC).", "Our DFT code, r²SCAN DFPT Γ-point phonons with their ground state (10 atoms, 480 k-points): 2.1 min on 16 vCPUs (Intel Xeon).", "pydefect, finite-size charge corrections, 9 runs: 2 to 3 s each on 4 vCPUs (AMD EPYC), summing to 23 s.", "Our DFT code, r²SCAN single point, 4 runs (60 atoms, 1 k-point): from 22 s (charged cell) to 35 s (spin-polarised) on 4 vCPUs (Intel Xeon), summing to 1.8 min.", "Its runs, timed or not, include those on the perfect crystal, and any on an element, but not those behind its hull of competing phases."]}}